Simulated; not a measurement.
{"formula": "TlSn2VCl8", "space_group": "P-1", "property": "relaxed structure and formation energy", "method": {"name": "r²SCAN+U+rVV10 (U = 1 eV on V)", "program": "our DFT code", "known_error": "On oxides and halides with a U in our tests, it missed measured formation enthalpies by 0.03 eV per atom and volumes by 2% on average. Its competing phases and elements may have used any of our builds. Put on one zero, their energies agreed within 0.13 meV per atom in nine of ten, but about one magnetic run in fifty ended in another state."}, "notes": ["A learned potential took the relaxation's first steps, and DFT finished it. No distortion of lower symmetry was looked for, except any that an order of spins or orbitals brings, so the crystal may be unstable against one.", "The values with spin–orbit coupling rest on a further run, with no atom moved and the spins started along c. All the others leave it out. In our tests on six compounds, our DFT code and VASP differed by 0.01 eV per atom on average in the coupling's effect on the formation energy.", "The hull is built from a list of measured and predicted phases of these elements, in the same method. Most of those were relaxed by a learned potential and then loosely by DFT, which in a few left the potential's cell as it was.", "The energies of the metals with a U, and of O₂, F₂ and Cl₂, each have a shift that is fitted to measured formation enthalpies.", "A label such as Cl1 counts that element's sites, in the structure's order.", "Our list of phases has no other structure of this formula, so none was compared.", "In our tests on five chlorides and bromides, the gap in r²SCAN with a U was up to 1.5 eV too narrow.", "r²SCAN+U+rVV10 can choose the wrong magnetic order, or give one to a crystal that really has none."], "caution": "Some of these results are doubtful; see the notes after them.", "structure": {"cell": {"a": 6.403, "b": 6.46, "c": 8.255, "alpha": 90.77, "beta": 108.57, "gamma": 97.22}, "sites": [["Tl", "1a", 0, 0, 0], ["Sn", "2i", 0.3625, 0.4553, 0.7318], ["V", "1b", 0, 0, 0.5], ["Cl", "2i", 0.0991, 0.7056, 0.3847], ["Cl", "2i", 0.2141, 0.2158, 0.3686], ["Cl", "2i", 0.2508, 0.5504, 0.9983], ["Cl", "2i", 0.3309, 0.0419, 0.7626]], "relaxed_in": "r²SCAN+U+rVV10 (U = 1 eV on V)", "before_relaxation": {"source": "a calculated one from the Alexandria database", "space_group": "P-1", "cell": {"a": 6.209, "b": 7.216, "c": 8.515, "alpha": 100.74, "beta": 103.25, "gamma": 91.74}, "sites": [["Tl", "1a", 0, 0, 0], ["Sn", "2i", 0.4783, 0.3976, 0.7371], ["V", "1b", 0, 0, 0.5], ["Cl", "2i", 0.1601, 0.7203, 0.3913], ["Cl", "2i", 0.2018, 0.1887, 0.3787], ["Cl", "2i", 0.2604, 0.6167, 0.9794], ["Cl", "2i", 0.3087, 0.0633, 0.7474]]}}, "values": {"formation_energy_eV_per_atom": -1.253, "energy_above_hull_meV_per_atom": 45, "band_gap_eV": 1.28, "gap_is_direct": false, "least_direct_gap_eV": 1.35, "density_g_per_cm3": 4.02, "volume_Å3_per_atom": 26.71, "magnetic_order": "ferromagnetic", "kind_of_order_is_decided_in_this_method": false, "net_moment_μB_per_formula_unit": 2.0, "formation_energy_with_spin_orbit_eV_per_atom": -1.232, "band_gap_with_spin_orbit_eV": 1.28, "dimensions_of_bonding": 3, "is_polar": false, "nearest_neighbours_Å": {"V–Cl": 2.35, "Sn–Cl": 2.61, "Tl–Cl": 3.14}, "neighbours": {"Tl": "10 Cl at 3.14 to 3.71 Å [2 more Cl at 4.15 Å]", "Sn": "5 Cl at 2.61 to 3.16 Å [1 more Cl at 3.38 Å]", "V": "6 Cl (2 at 2.35, 2 at 2.36 and 2 at 2.49 Å) [VCl₆ octahedron, angles 85 to 95°]", "Cl1 and Cl4": "1 V at 2.36 to 2.49 Å, 1 Sn at 2.67 to 2.85 Å (V–Cl–Sn 87 to 89°) and 1 Tl at 3.30 to 3.65 Å", "Cl2": "1 V at 2.35 Å, 1 Tl at 3.14 Å and 1 Sn at 3.16 Å", "Cl3": "2 Sn at 2.61 and 2.76 Å (103° apart) and 2 Tl at 3.49 and 3.71 Å"}, "shortest_distances_of_other_pairs_Å": {"Sn–V": 3.61}, "lowest_mixture_of_other_formulas": [{"formula": "SnCl2", "space_group": "Pnma", "share_of_atoms": 0.375, "formation_energy_eV_per_atom": -1.144, "structure_is_from": "the Materials Project"}, {"formula": "Tl2SnCl6", "space_group": "Fm-3m", "share_of_atoms": 0.375, "formation_energy_eV_per_atom": -1.235, "structure_is_from": "the Materials Project"}, {"formula": "VCl2", "space_group": "P-3m1", "share_of_atoms": 0.25, "formation_energy_eV_per_atom": -1.623, "structure_is_from": "the Materials Project"}], "energy_above_that_mixture_meV_per_atom": 45}, "notes_on_the_results": {"notes": ["Another state ties with parallel spins, which are shown by convention.", "The lowest orders that were compared lie within 1 meV per magnetic atom of each other, so in this method the crystal would order only below about 10 K, if at all, unless other pairs of spins couple more strongly.", "The crystal's relaxation moved far from the starting structure.", "Through its 10 Cl, Tl shares faces with 2 Sn and 2 V, edges with 2 Tl, and corners with 8 Sn. Through its 5 Cl, Sn shares faces with 1 Tl and 1 V, an edge with 1 Sn, and corners with 4 Tl. Through its 6 Cl, V shares faces with 2 Tl and 2 Sn.", "The formation energy is relative to hcp Tl, grey Sn, V's fitted energy and Cl₂'s fitted energy.", "The magnetic order is undecided, since the lowest states are too close to rank with confidence.", "The gap depends on the order: in r²SCAN+U+rVV10 and on the same k-points, another state, with opposed spins and no net moment, has a gap that is 0.13 eV wider.", "Occupations of the d shells' natural orbitals, out of 1 for each spin, with U = 1 eV on V: V, majority 0.99 × 2, 0.35, 0.23, 0.16 and minority 0.26, 0.20, 0.10, 0.07, 0.06.", "The electrons with a U may settle in several states, and this is the lowest that a search found in this cell.", "The band gap is indirect, from a point near k = (0.46, −0.45, 0.22) to the zone-boundary point k = (0, 0, 0.5). Both edges of the gap belong to the majority spin. The least direct gap within one spin lies at a point near k = (0.05, −0.03, 0.3). Here k is in the reciprocal axes of the conventional cell."]}, "run_times": {"relaxation_and_ground_state": ["The learned potential PET-OMat, first guess at the structure, which DFT may not use (12 atoms): 10 s on 4 vCPUs (AMD EPYC).", "Our DFT code, r²SCAN+U+rVV10 single point, 21 runs (spin-polarised): from 8 s (12 atoms, 48 k-points, light settings) to 32 s (24 atoms, 48 k-points, light settings) on 16 vCPUs (Intel Xeon), summing to 6.1 min.", "Our DFT code, r²SCAN+U+rVV10 single point, 3 runs (12 atoms, light settings): from 9 s to 24 s (both of those: 18 k-points, spin-polarised) on 4 vCPUs (Intel Xeon), summing to 54 s.", "Our DFT code, r²SCAN+U+rVV10 search for the lowest filling of the orbitals, 2 runs (12 atoms, spin-polarised, light settings): 53 s (12 k-points) and 2.1 min (8 k-points) on 4 vCPUs (Intel Xeon).", "Our DFT code, r²SCAN+U+rVV10 relaxation, 5 runs (spin-polarised): from 10 s (12 atoms, 36 k-points, 2 steps) to 86 s (24 atoms, 72 k-points, 2 steps) on 16 vCPUs (Intel Xeon), summing to 3.8 min.", "Our DFT code, r²SCAN+U+rVV10 single point with band energies, 4 runs (12 atoms, spin-polarised): from 10 s (18 k-points, bands at 17 k-points) to 40 s (144 k-points, bands at 15 k-points) on 16 vCPUs (Intel Xeon), summing to 1.8 min.", "Our DFT code, r²SCAN+U+rVV10+SOC single point with band energies (12 atoms, 18 k-points, bands at 17 k-points): 24 s on 16 vCPUs (Intel Xeon).", "Together these used 3.5 vCPU-hours."]}}